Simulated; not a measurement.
{"formula": "Rh2Sn3", "space_group": "P6_3/mmc", "property": "relaxed structure and formation energy", "method": {"name": "r²SCAN", "program": "dft", "known_error": "On alloys and other crystals with few anions or none in our tests, it missed measured formation enthalpies by 0.05 eV per atom and volumes by 1.5% on average. Its competing phases and elements may have used any of our builds. Put on one zero, their energies agreed within 0.13 meV per atom in nine of ten, but about one magnetic run in fifty ended in another state."}, "notes": ["A learned potential took the relaxation's first steps, and DFT finished it. No distortion of lower symmetry was looked for, except any that an order of spins or orbitals brings, so the crystal may be unstable against one.", "The values with spin–orbit coupling rest on a further run, with no atom moved. All the others leave it out.", "The hull is built from a list of measured and predicted phases of these elements, in the same method. Most of those were relaxed by a learned potential and then loosely by DFT, which in a few left the potential's cell as it was.", "In our tests the cohesive energies of 22 transition metals missed by 0.4 eV per atom on average, and a compound carries its elements' errors in proportion.", "The states at the Fermi level are averaged over about 0.1 eV.", "A label such as Sn1 counts that element's sites, in the structure's order.", "The formation energy is relative to fcc Rh and grey Sn.", "Our list of phases has no other structure of this formula, so none was compared.", "r²SCAN puts grey tin, the reference for Sn, about 0.1 eV per atom too far below white tin, the metal (against the real difference in Mehl et al., arXiv:2010.07168). So a metal's formation energy can be about 0.1 eV too high for each Sn atom, as our fit to measured intermetallics also finds, with a wide scatter. That changes its energy above the hull only where elemental Sn is a competing phase."], "values": {"formation_energy_eV_per_atom": -0.4, "energy_above_hull_meV_per_atom": 44, "cohesive_energy_eV_per_atom": 4.53, "band_gap_eV": 0.0, "states_at_fermi_level_per_eV_per_atom": 0.33, "unenhanced_sommerfeld_coefficient_mJ_per_K2_per_mol_of_atoms": 0.77, "density_g_per_cm3": 9.14, "volume_Å3_per_atom": 20.42, "magnetic_order": "none", "formation_energy_with_spin_orbit_eV_per_atom": -0.395, "band_gap_with_spin_orbit_eV": 0.0, "states_at_fermi_level_with_spin_orbit_per_eV_per_atom": 0.33, "dimensions_of_bonding": 3, "is_polar": false, "nearest_neighbours_Å": {"Rh–Sn": 2.64}, "neighbours": {"Rh": "7 Sn (3 at 2.64, 3 at 2.79 and 1 at 2.86 Å) and 1 Rh at 2.81 Å", "Sn1": "6 Rh at 2.79 Å and 6 Sn at 3.45 Å", "Sn2": "4 Rh (3 at 2.64 and 1 at 2.86 Å) and 6 Sn (3 at 3.01 and 3 at 3.45 Å)"}, "lowest_mixture_of_other_formulas": [{"formula": "Rh5Sn7", "space_group": "I4mm", "share_of_atoms": 0.8, "formation_energy_eV_per_atom": -0.453, "structure_is_by_analogy": true}, {"formula": "RhSn2", "space_group": "Fm-3m", "share_of_atoms": 0.2, "formation_energy_eV_per_atom": -0.407, "structure_is_by_analogy": true}], "energy_above_that_mixture_meV_per_atom": 44}, "structure": {"cell": {"a": 4.186, "c": 13.456}, "sites": [["Rh", "4f", "1/3", "2/3", 0.1457], ["Sn", "2b", 0, 0, 0.25], ["Sn", "4f", "1/3", "2/3", 0.5665]], "relaxed_in": "r²SCAN", "before_relaxation": {"source": "a calculated one from the Alexandria database", "space_group": "P6_3/mmc", "cell": {"a": 4.227, "c": 13.544}, "sites": [["Rh", "4f", "1/3", "2/3", 0.1456], ["Sn", "2b", 0, 0, 0.25], ["Sn", "4f", "1/3", "2/3", 0.5671]]}}, "notes_on_the_results": {"notes": ["The relaxed crystal is itself among the listed phases, one from Alexandria.", "No lower state came from starting with parallel spins."]}, "run_times": {"relaxation_and_ground_state": ["The learned potential PET-MAD, first guess at the structure, which DFT may not use (10 atoms): 12 s on 4 vCPUs (AMD EPYC).", "r²SCAN single point, 5 runs (10 atoms): from 10 s (243 k-points, light settings) to 20 s (576 k-points) on 4 vCPUs (AMD EPYC), summing to 70 s.", "r²SCAN relaxation, 2 runs (10 atoms): 7 s (243 k-points, 5 steps) and 11 s (576 k-points, 4 steps) on 16 vCPUs (AMD EPYC).", "r²SCAN single point with band energies (10 atoms, 300 k-points, bands at 108 k-points): 9 s on 16 vCPUs (AMD EPYC).", "r²SCAN single point with density of states (10 atoms, 147 k-points, 1,176-point k-mesh for the density of states): 20 s on 4 vCPUs (AMD EPYC).", "r²SCAN+SOC single point with density of states (10 atoms, 147 k-points, 1,176-point k-mesh for the density of states): 22 s on 16 vCPUs (AMD EPYC).", "Together these used 20 vCPU-minutes."]}}